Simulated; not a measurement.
{"formula": "MgHf2O5", "space_group": "Cmcm", "property": "point defect", "of": {"defect": "O vacancy", "site": ["O", "8f", 0, 0.0491, 0.1136]}, "method": {"name": "HSE06 supercell at one k-point, with the atoms held where r²SCAN left them after a search in PBEsol, and corrected for its size", "program": "VASP 6.6.1, with our DFT code for the band gap and the permittivities, and pydefect 0.10.1 for the correction", "known_error": "Seven anion vacancies' levels were 0.5 eV from measured ones on average."}, "notes": ["VASP then ran HSE06 on seven of the defect's structures and on the perfect cell, with the atoms held. Those are the states that were stable in r²SCAN or might become so, and the hybrid hasn't tested any other charge. The valence-band top is the perfect cell's highest level, moved by r²SCAN's step from its k-point to the true top, and the gap of 6.5 eV is HSE06's by our DFT code. These values leave out spin–orbit coupling, which hardly changes the ground state's gap.", "Each charge's spin was chosen at a k-point that splits degenerate levels, and in PBEsol unless another came close there, so a higher one may be the true one.", "The remaining notes are on the crystal's structure and ground state.", "The gap in r²SCAN is typically 20 to 30% too narrow, by our tests."], "caution": "Some of these results are doubtful; see the notes after them.", "structure": {"cell": {"a": 3.953, "b": 10.297, "c": 10.407}, "sites": [["Mg", "4c", 0, 0.1854, 0.25], ["Hf", "8f", 0, 0.1369, 0.5684], ["O", "4c", 0, 0.7717, 0.25], ["O", "8f", 0, 0.0491, 0.1136], ["O", "8f", 0, 0.3063, 0.0672]], "relaxed_in": "r²SCAN", "starting_structure": "a guess, made by putting other elements into another crystal's structure, and relaxing or resizing it with learned potentials"}, "values": {"host_band_gap_eV": 6.45, "stable_charges": [2, 1, 0, -1, -2], "further_charges_may_be_stable": true, "transition_levels": [{"charges": "+2/+1", "above_valence_band_eV": 3.71, "below_conduction_band_eV": 2.74}, {"charges": "+1/0", "above_valence_band_eV": 4.35, "below_conduction_band_eV": 2.1}, {"charges": "0/-1", "above_valence_band_eV": 5.94, "below_conduction_band_eV": 0.51}, {"charges": "-1/-2", "above_valence_band_eV": 6.18, "below_conduction_band_eV": 0.28}]}, "ground_state": {"method": "r²SCAN", "program": "our DFT code", "energy_above_hull_meV_per_atom": 42, "magnetic_order": "none"}, "notes_on_the_results": {"notes": ["Charges from +2 to −4 were calculated, in a supercell of 80 atoms whose images lie 10.3 Å apart. There, at one mean-value k-point, away from Γ, VASP relaxed 19 defect structures with PBEsol, and then, with r²SCAN, the best at each charge that the defect held. A relaxation stops, often at its first step in the second functional, once it is predicted to gain under 4 meV more in the first or 8 meV in the second, and that gain is counted. One that runs out of steps may have up to 50 meV left. The size correction (after Kumagai and Oba) uses a static permittivity of 11.0 to 13.0 by axis. Of three sites it is on the one that is lowest at a charge of +2, by 0.24 and 0.89 eV in PBEsol. Its other charges were started only there, and on another site its levels may differ.", "The study in r²SCAN has these doubts. A charge more negative than −2 would be unusual for this defect, and isn't counted. Whether a charge more negative than −2 is stable isn't known, since that turns on an energy that this method can't give. The hybrid ran only on its structures, so a level beside a charge of −3 isn't settled here either.", "As the Fermi level rises through the gap, the defect's charge seems to go from +2 to +1, then 0, then −1, then −2, then −3. (+2/+1) lies 3.71 eV above the valence-band top and 2.74 eV below the conduction-band bottom. (+1/0) lies 4.35 eV above the valence-band top and 2.10 eV below the conduction-band bottom. (0/−1) lies 5.94 eV above the valence-band top and 0.51 eV below the conduction-band bottom. (−1/−2) lies 6.18 eV above the valence-band top and 0.28 eV below the conduction-band bottom. (−2/−3) isn't settled, and came out 6.31 eV above the valence-band top and 0.14 eV below the conduction-band bottom.", "Counting from the valence-band top, the study from r²SCAN's energies, in the same gap, has (+2/+1) at 3.57 eV; (+1/0) at 4.33 eV; (0/−1) at 5.83 eV; (−1/−2) at 6.06 eV; (−2/−3) at 6.27 eV. Not all of that study's levels are settled.", "At a charge of +2, its 2 nearest Hf (at first 1.97 to 2.10 Å away) move about 0.3 Å outwards, and its nearest Mg (at first 2.00 Å away) moves about 0.3 Å outwards. At a charge of +1, with one unpaired electron and 68% of the atoms' spin on two Hf, its 2 nearest Hf (at first 1.97 to 2.10 Å away) move about 0.15 Å outwards, and its nearest Mg (at first 2.00 Å away) moves about 0.15 Å outwards. At a charge of 0, its 2 nearest Hf (at first 1.97 to 2.10 Å away) move by under 0.05 Å on average, and its nearest Mg (at first 2.00 Å away) moves about 0.15 Å inwards. At a charge of −1, with one unpaired electron and 78% of the atoms' spin on two Hf, its 2 nearest Hf (at first 1.97 to 2.10 Å away) move about 0.05 Å inwards, and its nearest Mg (at first 2.00 Å away) moves about 0.35 Å inwards. At a charge of −2, with two unpaired electrons and 48% of the atoms' spin on one Hf, its 2 nearest Hf (at first 1.97 to 2.10 Å away) move about 0.1 Å inwards, and its nearest Mg (at first 2.00 Å away) moves about 0.45 Å inwards.", "That near the conduction-band bottom, and at so high a charge, (−1/−2) and (−2/−3) may not lie in the gap at all, given the error of the correction for the cell's size. At a charge of −3 the defect has more electrons than its kind usually holds. The extra electrons may be trapped on the host's atoms beside it, and no run shows whether they would be lower if trapped far away.", "The charge −1 is stable by only 0.12 eV, which is within this method's error, so it may not be stable at all. In the study in r²SCAN, the last electron at a charge of −2 is bound hardly more deeply, if at all, than one that traps itself in the perfect crystal, which gains 0.32 eV with its self-interaction avoided. So it may belong or pass to the host, and that charge may not be stable. HSE06 often makes so wide a gap too narrow, by a few tenths of an eV or, in the widest, by over 2 eV, so levels may lie further from one edge or both than is given, and one just inside the true gap may be missed."]}, "run_times": {"this_property": ["Our DFT code, r²SCAN single point (16 atoms, 48 k-points): 11 s on 4 vCPUs (AMD EPYC).", "Our DFT code, HSE06 single point with band energies (16 atoms, 24 k-points, bands at 2 k-points): 48 s on 16 vCPUs (AMD EPYC).", "Our DFT code, r²SCAN single point with band energies (16 atoms, 96 k-points, bands at 4 k-points): 11 s on 4 vCPUs (AMD EPYC).", "Our DFT code, r²SCAN DFPT Γ-point phonons, permittivity and Born charges with their ground state (16 atoms, 48 k-points, further k-points of its own for the field's response): 34 s on 16 vCPUs (AMD EPYC).", "pydefect, finite-size charge corrections, 29 runs: 1 to 4 s each on 4 vCPUs, summing to 72 s.", "Its runs, timed or not, include those on the perfect crystal, and the semilocal search for the defect's structures."]}}